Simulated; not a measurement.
{"film": "amorphous In–Ga oxide (In:Ga = 1:1)", "defect": "one added H", "method": "Plane-wave PAW DFT in VASP 6.6.1, with the potentials In_d, Ga_d_GW, Zn, O and H, at 450 eV, in a periodic amorphous cell of about 72 metal atoms, made self-consistent at the one k-point (¼, ¼, ¼). Each run begins with a rough one in PBEsol, which in a charged cell gives a BRMIX warning, as it starts from neutral atoms. Every run is a single point at a structure that r²SCAN relaxed in our DFT code, in a cell that a learned potential had quenched. A defect's structure is a minimum from a search about one site. It needn't be the lowest there, nor its charge the stable one. The cell has one defect for about 100 O, and a uniform background cancels any charge. Its O are matched to the perfect film's by the least movement, which also names any vacant site, and a distance from the defect is from the nearest of that site and its H. r²SCAN and LAK are meta-GGAs, and HSE06 is a screened hybrid. A quadrupole coupling, as NMR sees it, is C_Q = eQV_zz/h, where V_zz is the largest principal value in size of the electric field gradient at the nucleus, with the atoms at rest and no spin. η is that tensor's asymmetry, from 0 to 1, and near 1 the sign of C_Q means little. Q is 2.85783 for ²H, −25.58 for ¹⁷O, 772 for ¹¹⁵In, 107 for ⁷¹Ga and 122 for ⁶⁷Zn, in mb (Pyykkö, Mol. Phys. 116, 1328, 2018), the last good to 8%. The cores are frozen, so their polarisation is left out. The atoms described are any H, any hydroxyl's O, the nearest metal to any H on metal and, where electrons are trapped, the nearby metal or pair of metals whose spheres gain most s electrons in r²SCAN. Beside an H, those must also match the metals that hold the electrons in our DFT code. If that leaves no O or no metal, the most changed one is added, which is that within 4 Å whose 1s level the defect moves most, up or down. In, Ga and Zn count as bonded to O within 2.65, 2.35 and 2.5 Å, and to H within 2.45, 2.2 and 2.25, and H to O within 1.3.", "film's_making": "The film is modelled by 8 cubic, periodic and stoichiometric cells of 180 atoms, with no surface and no hydrogen of their own. A learned potential cooled each from a melt, at 10 K/ps from 1,900 to 700 K, at no pressure. r²SCAN relaxed the cells to zero pressure, though a cube keeps a shear stress of about 1 GPa, and aged them: it put a vacancy (neutral, and +2) or a proton at each O, or a hydride beside each metal atom, relaxed, undid that and relaxed again, and kept any form that was over 0.04 eV lower with no O–O or metal–metal bond. A wider search can still find lower ones. A sputtered or ALD film isn't made so, and its structure may differ.", "known_errors": "Against PySCF's r²SCAN with all electrons in 11 small molecules, the gradients at In, Ga and Zn were on average 10 to 12% too small with the usual potentials, and 2 to 4% with semicore ones, which free the next s and p shells. With either they were about 4% too small at O, and 3% too large at H. In four cells of amorphous InGaZnO₄, semicore potentials raised In's by 10%, Ga's by 9% and Zn's by 4%. No value here is corrected for that. In five defects' cells with the usual potentials, a cutoff of 600 eV or four k-points moved an element's in r²SCAN by under 1% on average. No larger cell was tried, and no second code has repeated a film.", "lab_check": "Against seven measured couplings of Zn, Ga and O in crystalline oxides and hydroxides, r²SCAN's median miss was 20%, which misses our bar of 15%, LAK's 20% and HSE06's 18%. r²SCAN's were 20 to 26% too small at three Ga, 43% at the one Zn, and up to 17% too large at three O. With semicore potentials, which we tried afterwards, its median miss was 18%. We found none at In or H, or in a film.", "series": "Quadrupole couplings: added H atoms in amorphous In–Ga oxide (In:Ga = 1:1)", "cell": {"name": "cell 8, site 73", "atoms_with_no_defect": "In36 Ga36 O108", "side_Å": 13.16, "film's_density_g/cm³": 6.02}, "charge": "+1", "hydrogen_is": "a hydroxyl", "atoms_within_4_Å_of_the_defect_or_described_below,_by_their_numbers_in_this_cell,_xyz_in_Å": "H 180: 0.00 0.00 0.00; O 177: -0.62 0.73 0.19; O 122: 1.94 0.03 -0.26; O 73: -0.43 -2.30 -0.69; In 27: 1.22 2.07 -0.54; In 35: -1.74 1.04 -1.65; O 98: 0.22 1.11 -2.36; In 2: -2.18 0.00 1.53; Ga 64: 2.26 -0.77 1.41; Ga 62: -0.04 -2.61 1.08; O 171: -1.03 -1.56 2.23; O 106: 1.35 0.16 2.61; Ga 46: 2.81 -0.56 -1.79; O 86: 1.11 2.80 1.53; O 167: 1.82 -2.55 1.33; O 152: -3.28 1.06 -0.13; O 163: -3.15 -1.73 0.37; O 97: -2.34 -0.56 -2.83; Ga 71: -0.55 2.94 2.32; O 112: -1.57 1.56 3.08; In 12: -2.46 -2.73 -1.32", "about_this_form": ["The film doesn't go back once this defect is undone, so its changes include a lasting rearrangement."], "nuclei": [{"nucleus": "²H of atom 180", "is": "a hydroxyl's H", "neighbours_(and_how_many_O_each_metal_has)": "nearest O at 0.976 and 1.96 Å; its O has In at 2.18 Å (5 O), In at 2.18 Å (6 O), In at 2.39 Å (6 O)", "C_Q_MHz": {"r²SCAN": 0.261, "LAK": 0.261, "HSE06": 0.263}, "η": {"r²SCAN": 0.06, "LAK": 0.06, "HSE06": 0.05}}, {"nucleus": "¹⁷O of atom 177", "is": "a hydroxyl's O", "neighbours_(and_how_many_O_each_metal_has)": "In at 2.18 Å (5 O), In at 2.18 Å (6 O), In at 2.39 Å (6 O); H at 0.976 Å", "from_the_defect_Å": 0.98, "in_the_perfect_film": "In at 2.06 Å (5 O), In at 2.11 Å (5 O), In at 2.14 Å (6 O)", "moved_from_there_Å": 0.29, "in_the_perfect_film_in_r²SCAN": {"C_Q_MHz": 6.02, "η": 0.42}, "C_Q_MHz": {"r²SCAN": -5.27, "LAK": -5.61, "HSE06": -5.23}, "η": {"r²SCAN": 0.56, "LAK": 0.49, "HSE06": 0.58}}, {"nucleus": "¹¹⁵In of atom 35", "is": "the most changed metal within 4 Å", "neighbours": "O at 2.06, 2.08, 2.08, 2.17 and 2.18 Å; nearest metal In at 3.27 Å", "from_the_defect_Å": 2.61, "in_the_perfect_film": "O at 2.06, 2.07, 2.11, 2.13 and 2.20 Å; nearest metal Ga at 3.14 Å", "moved_from_there_Å": 0.03, "in_the_perfect_film_in_r²SCAN": {"C_Q_MHz": -151, "η": 0.93}, "C_Q_MHz": {"r²SCAN": 178, "LAK": 178, "HSE06": 189}, "η": {"r²SCAN": 0.46, "LAK": 0.45, "HSE06": 0.47}}], "other_atoms_within_4_Å": {"columns": "the atom (and its neighbours), its distance from the defect in Å, C_Q in MHz in the perfect film in r²SCAN, the same here in r²SCAN, LAK and HSE06, and η here in r²SCAN", "rows": ["O 122 (InGa2) 1.96 5.22 4.39 4.17 4.54 0.52", "O 73 (In2Ga) 2.44 4.51 4.07 3.81 4.23 0.75", "In 27 (6 O, was 5 O) 2.46 118 -193 -192 -203 0.98", "O 98 (In2Ga, was InGa2) 2.62 -2.90 5.20 4.78 5.47 0.40", "In 2 (6 O) 2.66 179 -149 -148 -156 0.87", "Ga 64 (4 O) 2.78 17.4 17.7 17.5 18.3 0.78", "Ga 62 (4 O) 2.82 -16.0 15.6 15.6 16.2 0.85", "O 171 (InGa2) 2.92 6.01 6.10 5.69 6.33 0.16", "O 106 (Ga2) 2.94 -5.49 -5.57 -5.23 -5.79 0.62", "Ga 46 (4 O) 3.38 -18.9 18.9 19.0 19.4 0.95", "O 86 (InGa2) 3.38 6.24 6.88 6.53 7.07 0.22", "O 167 (InGa2) 3.40 4.05 4.22 3.94 4.40 0.28", "O 152 (In4) 3.45 2.61 -2.78 -2.55 -2.98 0.90", "O 163 (In2Ga) 3.61 5.55 5.55 5.17 5.79 0.27", "O 97 (In2Ga, was In3Ga) 3.72 1.46 2.90 2.64 3.06 0.23", "Ga 71 (4 O) 3.79 -17.8 -17.7 -17.6 -18.3 0.64", "O 112 (In3Ga) 3.79 -1.99 -2.13 -2.01 -2.18 0.90", "In 12 (5 O, was 6 O) 3.91 283 313 310 329 0.40"]}, "run_times": ["r²SCAN ground state, with core levels and field gradients, in VASP, 2 runs (180 to 181 atoms): 454 to 702 s each on 16 vCPUs (AMD EPYC).", "LAK ground state, with core levels and field gradients, in VASP (181 atoms): 1,100 s on 16 vCPUs (AMD EPYC).", "HSE06 ground state, with core levels and field gradients, in VASP (181 atoms): 2,303 s on 16 vCPUs (Intel Xeon)."]}